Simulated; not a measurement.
{"formula": "Ca2Zn2Ga", "space_group": "C2/c", "property": "optical response and colour of a metal", "method": {"name": "r²SCAN", "program": "dft", "known_error": "In our tests on 21 metals, its reflectance near 633 nm missed the measured one by 4 percentage points in the median, but by 19 to 28 in copper, TiN and AuAl₂, and in an earlier test by 38 in VN."}, "notes": ["The spectrum is that of independent particles, without local fields or spin–orbit coupling. The free electrons' damping isn't calculated, but taken as 0.1 eV. The transitions between bands are smeared by 0.1 eV, and their lifetimes, which would smooth peaks and dips, are left out.", "A reflectance is a flat surface's at normal incidence, and the colour is that of its mirror reflection in daylight. They and ε are means over polarisations. The film is free-standing and has that mean ε, and the sunlight is AM1.5G. The sphere is far smaller than the wavelength, and a value for a range is a mean over photon energy.", "The lowest plasmon is taken as the first energy at which ε₁ rises through zero with an ε₂ under 2, or under 5 if that zero is sharp. The strongest peak of energy loss can lie far higher. Over 8 eV ε₁ often grazes zero, so the plasmon can be many eV wide, and another zero could have counted. Its energy hasn't been tested against measurement."], "structure": {"cell": {"a": 9.676, "b": 5.836, "c": 8.059, "beta": 102.11}, "sites": [["Ca", "8f", 0.1493, 0.1339, 0.15], ["Zn", "8f", 0.1362, 0.3627, 0.5013], ["Ga", "4e", 0, 0.628, 0.25]], "relaxed_in": "r²SCAN", "starting_structure": "a calculated one from the Alexandria database"}, "values": {"unscreened_plasma_energy_of_free_electrons_eV": 3.17, "least_unscreened_plasma_energy_over_polarisations_eV": 3.03, "polarisation_of_plasmon_and_onset": "in the direction in which the crystal conducts best", "lowest_plasmon_eV": 11.65, "interband_onset_eV": null, "reflectance_percent": {"450 nm": 59, "550 nm": 65, "633 nm": 70, "650 nm": 70}, "permittivity_at_633_nm": {"ε1": -13, "ε2": 16}, "interband_ε2": {"0.5 eV": 62, "0.75 eV": 57, "1 eV": 49, "1.25 eV": 36, "1.5 eV": 28, "2 eV": 15, "3 eV": 6.4, "5 eV": 4.6}, "plasmonic_quality_−ε1/ε2_at_633_nm": 0.83, "colour_CIELAB": {"L*": 85, "a*": 2, "b*": 6, "C*": 6}, "sunlight_absorbed_by_an_opaque_piece_percent": 34, "daylight_through_a_10_nm_film_percent": 31, "width_of_hyperbolic_range_eV": 0.0, "absorption_of_a_small_sphere_in_water_um2_per_um3": {"400 to 700 nm": 24, "700 to 1350 nm": 4.2}, "mean_interband_ε2_from_800_to_2500_nm": 46}, "ground_state": {"method": "r²SCAN", "program": "dft", "energy_above_hull_meV_per_atom": 29, "magnetic_order": "none"}, "notes_on_the_results": {"notes": ["The free electrons' plasma energy is 3.17 eV (3.4 at 29° from a, 3.1 at 42° from c and 3.0 along b). The plasmon is given for light polarised in the direction in which the crystal conducts best. That polarisation's ε₁ first rises through zero at 0.48 eV, but with an ε₂ of 86 that is too damped to count as a plasmon. The lowest zero that is sharp, or has little loss, is the plasmon at 11.65 eV.", "For light polarised in the direction in which the crystal conducts best, the ε₂ of the transitions between bands is already over 1 at 0.3 eV, the lowest energy that is looked at, so no onset is given. A clear window, in which it stays under 1 just above the plasmon, is looked for only where the plasmon lies under 5 eV.", "At 633 nm, by axis, ε is −20 + 14i at 38° from a, −13 + 18i at 50° from c and −6.5 + 17i along b. Depending on the polarisation, the reflectance runs from 60 to 79%, a contrast of 19 points.", "The absorption of a small sphere of it in water has no strong, clear peak between 0.5 and 5 eV, but rises to 113 μm² per μm³ by 5 eV. The sphere's plasmon needs ε₁ near −3.5 and a small ε₂.", "From 0.43 eV to 0.83 eV, ε₁ is negative for one polarisation and positive for another. But to count as hyperbolic it has to be larger in size than ε₂ in both, and no such range is 0.05 eV wide. Within that stretch it comes nearest at 0.60 eV, where ε is −18 + 51i nearly perpendicular to the ab plane and 18 + 79i at 9° from a.", "The remaining notes are on the crystal's structure and ground state.", "Another structure of this formula, one from Alexandria in space group C2/m, lies 6 meV per atom below the crystal."]}, "run_times": {"this_property": ["r²SCAN single point with independent-particle optics (10 atoms, 288 k-points, 141 bands, k·p interpolation between the k-points): 55 s on 16 vCPUs (AMD EPYC)."]}}